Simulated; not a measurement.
{"formula": "TbMnGe", "space_group": "Pnma", "property": "electric field gradients and quadrupole couplings", "method": {"name": "r²SCAN", "program": "our DFT code", "known_error": "In our tests on 74 crystals, none a known magnet or with a U, 83 quadrupole couplings lay typically 10% from the measured ones, but small ones can be far off, and in four salts with nearly degenerate d orbitals Fe's Mössbauer splittings were mostly 1.6 to 3 times too large."}, "notes": ["The gradients are for atoms at rest. Vzz is the tensor's principal value of largest size. A coupling is the size of eQVzz/h, for the isotope's tabulated quadrupole moment Q (Stone, IAEA, INDC(NDS)-0833, 2021).", "In our tests on five metals of lanthanides with 4f in the core, each relaxed in both codes, our DFT code's and VASP's gradients at atoms other than the lanthanide and Pt differed by up to a quarter, and small ones and their asymmetries by more.", "Any hyperfine field from the 4f moments of Tb is left out.", "The remaining notes are on the crystal's structure and ground state.", "Tb is calculated as trivalent, with its 4f electrons held in the core, so their moment and levels are left out. Its PAW file is pslibrary's, regenerated with an added f projector that was set by agreement with VASP.", "A non-collinear magnetic order, of which none was calculated, may be lower.", "r²SCAN can give a metal moments that are too large, or that the real one lacks, and can choose the wrong order.", "r²SCAN's large moments on Mn made several metals' volumes over 5% too large in our tests."], "caution": "Some of these results are doubtful; see the notes after them.", "values": {"sites": {"Tb": {"Vzz_1e21_V_per_m2": null}, "Mn": {"Vzz_1e21_V_per_m2": -1.8, "asymmetry": 0.77, "Vzz_axis": "at 60° to its shortest bond (to Ge)", "isotope": "55Mn", "quadrupole_coupling_size_MHz": 14.3, "highest_NQR_line_MHz": 3.94}, "Ge": {"Vzz_1e21_V_per_m2": 5.64, "asymmetry": 0.21, "isotope": "73Ge", "quadrupole_coupling_size_MHz": 26.7, "highest_NQR_line_MHz": 4.44}}}, "structure": {"cell": {"a": 7.116, "b": 4.149, "c": 8.156}, "sites": [["Tb", "4c", 0.0221, 0.25, 0.1757], ["Mn", "4c", 0.1398, 0.25, 0.5584], ["Ge", "4c", 0.2754, 0.25, 0.8807]], "relaxed_in": "r²SCAN", "starting_structure": "a calculated one from the Materials Project"}, "ground_state": {"method": "r²SCAN", "program": "our DFT code", "energy_above_hull_meV_per_atom": 0, "magnetic_order_without_4f_moments": "antiferromagnetic"}, "notes_on_the_results": {"notes": ["In 10²¹ V/m², Vzz comes out as +4.43 (asymmetry 0.68) at Tb. That isn't given as a value, since the 4f electrons are frozen as a round shell, which leaves out their own gradient.", "By Löwdin's projections, Mn's d orbitals hold 5.52 electrons, and dxy + dx²−y² − (dxz + dyz)/2 − dz² is −0.04, with z along the axis of Vzz. These counts move charge from anions to cations, so they compare only between sites with like neighbours, and to about 0.03 electron. A positive imbalance makes Vzz more positive, but uneven p orbitals, which aren't counted, often outweigh it.", "At Ge, a coarser mesh of k-points may change the gradient by up to a quarter, or by 0.04 × 10²¹ V/m² where it is small.", "The gradients are those of the magnetic state, whose order, uneven filling of the orbitals or slight distortion can give a site a gradient or an asymmetry that the structure's symmetry forbids. Where it makes a site's atoms differ, the largest is given. Vzz runs from −1.80 to −1.52 at Mn, from −3.75 to +4.43 at Tb and from +5.44 to +5.64 at Ge. An NQR line leaves out the hyperfine field of that order, which would split it.", "The remaining notes are on the crystal's structure and ground state.", "Learned potentials relaxed some other structures of this formula and put them higher, and DFT didn't calculate them, so one may still be lower.", "In its magnetic order, a distortion strains the crystal by up to 0.4% and shifts atoms by up to 0.01 Å, which is averaged out in the structure that is given."]}, "run_times": {"this_property": ["Our DFT code, r²SCAN single point with electric field gradients, 2 runs (24 atoms, spin-polarised): 2.1 min (180 k-points) and 4.0 min (400 k-points) on 16 vCPUs (AMD EPYC).", "Our DFT code, r²SCAN single point (24 atoms, 180 k-points, spin-polarised): 2.7 min on 16 vCPUs (AMD EPYC).", "Together these used 2.3 vCPU-hours."]}}